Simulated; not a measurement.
{"formula": "C13H8CuN4O6", "space_group": "P-1", "property": "magnetic ground state among collinear orders", "method": {"name": "r²SCAN+rVV10", "program": "dft", "known_error": "On insulators without a U in our tests, it told rightly whether a magnet has a net moment or is an antiferromagnet in 124 of 135, missed measured ordered moments by 0.4 μB on average, and gave an order to 9 of 22 that really have none. Its competing phases and elements may have used any of our builds. Put on one zero, their energies agreed within 0.13 meV per atom in nine of ten, but about one magnetic run in fifty ended in another state."}, "notes": ["The moments are spins alone, and a site's is that within a sphere whose radius is about 0.4 of its atom's shortest bond.", "A label such as O3 counts that element's sites, in the structure's order.", "r²SCAN binds monovalent Cu in oxides too weakly against divalent Cu and the metal, by about 0.1 eV for each Cu atom in our test against measurement. So it makes Cu₂O unstable against CuO and Cu, though the real one is stable.", "Without a U, the gap in r²SCAN+rVV10 of a compound with moments on an open d shell can be several times too narrow."], "caution": "Some of these results are doubtful; see the notes after them.", "values": {"magnetic_order": "ferromagnetic", "kind_of_order_is_decided_in_this_method": false, "net_moment_μB_per_formula_unit": 1.0, "magnetisation_T": 0.038, "site_moments_μB": {"Cu": 0.67, "O3": 0.06, "O5": 0.05, "N1": 0.05, "N2": 0.05}, "list_of_orders": [{"order": "spins opposed in all of the Cu–Cu pairs at 5.33 Å, none at 5.72 Å, all at 6.53 Å and all at 8.00 Å", "energy_meV_per_magnetic_atom": -0.3}, {"order": "spins opposed in none of the Cu–Cu pairs at 5.33 Å, all at 5.72 Å, none at 6.53 Å and none at 8.00 Å", "energy_meV_per_magnetic_atom": -0.3}, {"order": "spins opposed in all of the Cu–Cu pairs at 5.33 Å, all at 5.72 Å, none at 6.53 Å and all at 8.00 Å", "energy_meV_per_magnetic_atom": -0.2}, {"order": "spins opposed in none of the Cu–Cu pairs at 5.33 Å, none at 5.72 Å, all at 6.53 Å and none at 8.00 Å", "energy_meV_per_magnetic_atom": -0.2}, {"order": "parallel spins", "energy_meV_per_magnetic_atom": 0}]}, "structure": {"cell": {"a": 6.55, "b": 9.272, "c": 11.727, "alpha": 106.52, "beta": 98.76, "gamma": 109.25}, "sites": [["Cu", "2i", 0.2079, 0.1637, 0.3693], ["C", "2i", 0.2283, 0.3955, 0.7284], ["C", "2i", 0.2292, 0.3217, 0.5998], ["C", "2i", 0.2438, 0.274, 0.1572], ["C", "2i", 0.238, 0.5643, 0.7407], ["C", "2i", 0.2444, 0.4362, 0.5386], ["C", "2i", 0.2613, 0.2511, 0.0372], ["C", "2i", 0.2632, 0.0241, 0.1378], ["C", "2i", 0.2695, 0.8668, 0.3851], ["C", "2i", 0.2683, 0.9095, 0.2008], ["C", "2i", 0.2696, 1.0002, 0.0158], ["C", "2i", 0.262, 0.5901, 0.6229], ["C", "2i", 0.2799, 0.7582, 0.1485], ["C", "2i", 0.287, 0.718, 0.3314], ["O", "2i", 0.1596, 0.9559, 0.7001], ["O", "2i", 0.2194, 0.3368, 0.8095], ["O", "2i", 0.2171, 0.1801, 0.5414], ["O", "2i", 0.2311, 0.6646, 0.8326], ["O", "2i", 0.2424, 0.3957, 0.425], ["O", "2i", 0.2941, 0.7194, 0.6032], ["N", "2i", 0.2461, 0.1612, 0.206], ["N", "2i", 0.2596, 0.9602, 0.319], ["N", "2i", 0.2698, 0.1132, 0.9665], ["N", "2i", 0.2889, 0.663, 0.2138], ["H", "2i", 0.2152, 0.0271, 0.7871], ["H", "2i", 0.2239, 0.8727, 0.6883], ["H", "2i", 0.2271, 0.3822, 0.2133], ["H", "2i", 0.2647, 0.343, -0.0033], ["H", "2i", 0.2595, 0.9097, 0.4795], ["H", "2i", 0.2706, 0.8873, 0.9558], ["H", "2i", 0.2802, 0.7124, 0.0522], ["H", "2i", 0.2955, 0.642, 0.3857]], "relaxed_in": "r²SCAN+rVV10", "starting_structure": "a measured one from the Crystallography Open Database"}, "ground_state": {"method": "r²SCAN+rVV10", "program": "dft", "energy_above_hull_meV_per_atom": 290}, "notes_on_the_results": {"notes": ["By their coarse meshes of k-points, the list's energies can be several meV off.", "The lowest orders that were compared lie within 1 meV per magnetic atom of each other, so in this method the crystal would order only below about 10 K, if at all, unless other pairs of spins couple more strongly.", "Its volume ends 5% smaller than in the measured structure from which it began. The calculation leaves out thermal and zero-point expansion.", "The magnetic order is undecided, since the lowest states are too close to rank with confidence. One of them has opposed spins and no net moment, and the values are for another.", "No state is clearly lower than this one, of those found from 17 collinear starts. The list's distances and energies, per Cu, are from rougher runs with fewer k-points, on the structure relaxed from parallel spins. With the full k-points, and relaxed only where that promised a gain, the best other state lies 0.2 meV per Cu lower. That is so slight that parallel spins are shown by convention. In the rougher runs, an opposed order at −0.3 meV per Cu has a gap in r²SCAN+rVV10 that is 0.07 eV wider than parallel spins'. The list leaves out further states, from −0.2 up."]}}